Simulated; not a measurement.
{"formula": "YRh4P2", "space_group": "P4_2/mnm", "property": "plasma frequency and Fermi velocity", "method": {"name": "r²SCAN", "program": "The DFT code and BoltzTraP2 26.3.1", "known_error": "In our tests on 28 metals, its plasma frequencies missed the measured ones by 13% in the median and were mostly too high, most of all in the magnets Fe and FeSn, at 1.7 and 2.6 times the measured."}, "notes": ["BoltzTraP2 interpolated the bands from 637 irreducible k-points. The sums over the Fermi surface are at 300 K, without spin–orbit coupling. The plasma frequency is Drude's, unscreened. All electrons are taken to have one mean free path λ, which isn't calculated. Correlations that make electrons heavier are left out."], "structure": {"cell": {"a": 7.571, "c": 3.663}, "sites": [["Y", "2a", 0, 0, 0], ["Rh", "8i", 0.1776, 0.571, 0], ["P", "4f", 0.2676, 0.2676, 0]], "relaxed_in": "r²SCAN", "starting_structure": "a calculated one from the Alexandria database"}, "values": {"plasma_frequency_eV": 4.11, "rms_fermi_velocity_1e5_m_per_s": 4.03, "resistivity_times_mean_free_path_1e-16_ohm_m2": 12.4, "lowest_plasma_frequency_eV": 3.29, "highest_plasma_frequency_eV": 5.39, "resistivity_times_mean_free_path_along_best_axis_1e-16_ohm_m2": 7.5, "resistivity_times_mean_free_path_along_worst_axis_1e-16_ohm_m2": 18.3}, "ground_state": {"method": "r²SCAN", "program": "dft", "energy_above_hull_meV_per_atom": 58, "magnetic_order": "none"}, "notes_on_the_results": {"notes": ["The plasma frequency is 3.29 eV in the ab plane and 5.39 along c, with a root mean square of 4.11. On their own k-mesh, these sums have 0.60 states per eV and atom at the Fermi level.", "The resistivity times λ is 18.3 × 10⁻¹⁶ Ω m² in the ab plane and 7.50 along c, with a harmonic mean of 12.4."]}, "run_times": {"this_property": ["r²SCAN single point with band energies (14 atoms, 216 k-points, bands at 48 k-points): 23 s on 4 vCPUs (Intel Xeon).", "r²SCAN single point with band energies, 6 runs (14 atoms, 216 k-points): from 13 s (bands at 268 k-points) to 34 s (bands at 320 k-points) on 16 vCPUs, summing to 2.1 min.", "BoltzTraP2, band interpolation and Boltzmann transport, 4 runs (14 atoms, 8 bands): from 3 s (48 irreducible k-points) to 6 s (637 irreducible k-points) on 4 vCPUs (Intel Xeon), summing to 15 s.", "Together these used 37 vCPU-minutes."]}}